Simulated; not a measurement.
{"formula": "NiPd3Sn6", "space_group": "P2_1/c", "property": "relaxed structure and formation energy", "method": {"name": "r²SCAN", "program": "dft", "known_error": "On alloys and other crystals with few anions or none in our tests, it missed measured formation enthalpies by 0.05 eV per atom and volumes by 1.5% on average. Its competing phases and elements may have used any of our builds. Put on one zero, their energies agreed within 0.13 meV per atom in nine of ten, but about one magnetic run in fifty ended in another state."}, "notes": ["A learned potential took the relaxation's first steps, and DFT finished it. No distortion of lower symmetry was looked for, except any that an order of spins or orbitals brings, so the crystal may be unstable against one.", "The values with spin–orbit coupling rest on a further run, with no atom moved. All the others leave it out.", "The hull is built from a list of measured and predicted phases of these elements, in the same method. Most of those were relaxed by a learned potential and then loosely by DFT, which in a few left the potential's cell as it was.", "In our tests the cohesive energies of 22 transition metals missed by 0.4 eV per atom on average, and a compound carries its elements' errors in proportion.", "The states at the Fermi level are averaged over about 0.1 eV.", "A label such as Pd1 counts that element's sites, in the structure's order.", "Our list of phases has no other structure of this formula, so none was compared.", "r²SCAN puts grey tin, the reference for Sn, about 0.1 eV per atom too far below white tin, the metal (against the real difference in Mehl et al., arXiv:2010.07168). So a metal's formation energy can be about 0.1 eV too high for each Sn atom, as our fit to measured intermetallics also finds, with a wide scatter. That changes its energy above the hull only where elemental Sn is a competing phase."], "structure": {"cell": {"a": 7.089, "b": 6.534, "c": 10.842, "beta": 124.56}, "sites": [["Ni", "2a", 0, 0, 0], ["Pd", "2d", 0.5, 0, 0.5], ["Pd", "4e", 0.2891, 0.1669, 0.763], ["Sn", "4e", 0.0749, 0.5214, 0.7546], ["Sn", "4e", 0.2436, 0.6698, 0.0912], ["Sn", "4e", 0.3877, 0.1421, 0.0672]], "relaxed_in": "r²SCAN", "before_relaxation": {"source": "a calculated one from the Alexandria database", "space_group": "P2_1/c", "cell": {"a": 7.137, "b": 6.615, "c": 10.91, "beta": 124.04}, "sites": [["Ni", "2a", 0, 0, 0], ["Pd", "2d", 0.5, 0, 0.5], ["Pd", "4e", 0.2913, 0.1687, 0.7635], ["Sn", "4e", 0.0752, 0.521, 0.7558], ["Sn", "4e", 0.2396, 0.668, 0.0901], ["Sn", "4e", 0.389, 0.1413, 0.0671]]}}, "values": {"formation_energy_eV_per_atom": -0.263, "energy_above_hull_meV_per_atom": 82, "cohesive_energy_eV_per_atom": 3.91, "band_gap_eV": 0.0, "states_at_fermi_level_per_eV_per_atom": 0.38, "unenhanced_sommerfeld_coefficient_mJ_per_K2_per_mol_of_atoms": 0.9, "density_g_per_cm3": 8.75, "volume_Å3_per_atom": 20.68, "magnetic_order": "none", "formation_energy_with_spin_orbit_eV_per_atom": -0.257, "band_gap_with_spin_orbit_eV": 0.0, "states_at_fermi_level_with_spin_orbit_per_eV_per_atom": 0.38, "dimensions_of_bonding": 3, "is_polar": false, "nearest_neighbours_Å": {"Ni–Sn": 2.5, "Pd–Sn": 2.65}, "neighbours": {"Ni": "6 Sn (2 at 2.50 and 4 at 2.58 Å) [octahedron, angles 79 to 101°]", "Pd1": "6 Sn (2 at 2.66, 2 at 2.70 and 2 at 2.75 Å) and 2 Pd at 3.04 Å", "Pd2": "7 Sn at 2.65 to 2.96 Å and 1 Pd at 3.04 Å", "Sn1": "1 Ni at 2.50 Å, 3 Pd (1 at 2.65, 1 at 2.66 and 1 at 2.74 Å) and 5 Sn at 3.25 to 3.42 Å", "Sn2": "1 Ni at 2.58 Å, 3 Pd (1 at 2.75, 1 at 2.78 and 1 at 2.94 Å) and 4 Sn at 3.10 to 3.32 Å", "Sn3": "1 Ni at 2.58 Å, 4 Pd at 2.70 to 2.96 Å and 4 Sn at 3.10 to 3.31 Å"}, "shortest_distances_of_other_pairs_Å": {"Ni–Pd": 3.23}, "lowest_mixture_of_other_formulas": [{"formula": "PdSn2", "space_group": "Fm-3m", "share_of_atoms": 0.6, "formation_energy_eV_per_atom": -0.338, "structure_is_by_analogy": true}, {"formula": "NiSn", "space_group": "P6_3/mmc", "share_of_atoms": 0.2, "formation_energy_eV_per_atom": -0.21}, {"formula": "PdSn", "space_group": "Pnma", "share_of_atoms": 0.2, "formation_energy_eV_per_atom": -0.503, "structure_is_from": "the Materials Project"}], "energy_above_that_mixture_meV_per_atom": 82}, "notes_on_the_results": {"notes": ["The formation energy is relative to ferromagnetic fcc Ni, fcc Pd (ferromagnetic in r²SCAN, unlike the real metal; the moments lower that metal by about 10 meV per Pd atom) and grey Sn.", "The PdSn₂ in the mixture lies 7 meV per atom below a measured form, which is in space group I4_1/acd (COD 1536200).", "No lower state came from starting with parallel spins."]}, "run_times": {"relaxation_and_ground_state": ["The learned potential PET-OMat, first guess at the structure, which DFT may not use (20 atoms): 11 s on 4 vCPUs (AMD EPYC).", "r²SCAN single point (20 atoms, 24 k-points, spin-polarised): 47 s on 4 vCPUs (Intel Xeon).", "r²SCAN single point, 4 runs (20 atoms): from 12 s (80 k-points, light settings) to 36 s (200 k-points) on 16 vCPUs (Intel Xeon), summing to 98 s.", "r²SCAN relaxation (20 atoms, 96 k-points, 5 steps): 31 s on 16 vCPUs (Intel Xeon).", "r²SCAN single point with band energies (20 atoms, 120 k-points, bands at 174 k-points): 55 s on 16 vCPUs (Intel Xeon).", "r²SCAN single point with density of states (20 atoms, 48 k-points, 384-point k-mesh for the density of states): 32 s on 16 vCPUs (Intel Xeon).", "r²SCAN+SOC single point with density of states (20 atoms, 48 k-points, 384-point k-mesh for the density of states): 87 s on 16 vCPUs (Intel Xeon).", "Together these used 85 vCPU-minutes."]}}